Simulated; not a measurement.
{"formula": "La2Zn2Ga", "space_group": "C2/m", "property": "electric field gradients and quadrupole couplings", "method": {"name": "r²SCAN", "program": "dft", "known_error": "In our tests on 74 crystals, 83 quadrupole couplings of various elements lay typically 10% from the measured ones, and within 25% four times in five, though small ones can be far off."}, "notes": ["The gradients are for atoms at rest. Vzz is the tensor's principal value of largest size. A coupling is the size of eQVzz/h, for the isotope's tabulated quadrupole moment Q (Stone, IAEA, INDC(NDS)-0833, 2021). A site's number counts its element's sites in the structure's order."], "caution": "Some of these results are doubtful; see the notes after them.", "structure": {"cell": {"a": 10.788, "b": 4.624, "c": 11.176, "beta": 118.61}, "sites": [["La", "4i", 0.0264, 0, 0.3408], ["La", "4i", 0.2026, 0, 0.1106], ["Zn", "4i", 0.3595, 0, 0.4453], ["Zn", "4i", 0.4965, 0, 0.1127], ["Ga", "4i", 0.2737, 0, 0.6561]], "relaxed_in": "r²SCAN", "starting_structure": "a calculated one from the Alexandria database"}, "values": {"sites": {"La1": {"Vzz_1e21_V_per_m2": 6.76, "asymmetry": 0.05, "isotope": "139La", "quadrupole_coupling_size_MHz": 33.7, "highest_NQR_line_MHz": 7.22}, "La2": {"Vzz_1e21_V_per_m2": 8.8, "asymmetry": 0.03, "isotope": "139La", "quadrupole_coupling_size_MHz": 43.8, "highest_NQR_line_MHz": 9.4}, "Zn1": {"Vzz_1e21_V_per_m2": 2.0, "asymmetry": 0.46, "isotope": "67Zn", "quadrupole_coupling_size_MHz": 5.91, "highest_NQR_line_MHz": 1.71}, "Zn2": {"Vzz_1e21_V_per_m2": 3.42, "asymmetry": 0.75, "isotope": "67Zn", "quadrupole_coupling_size_MHz": 10.1, "highest_NQR_line_MHz": 2.78}, "Ga": {"Vzz_1e21_V_per_m2": 1.76, "asymmetry": 0.22, "Vzz_axis": "along c", "isotope": "69Ga", "quadrupole_coupling_size_MHz": 7.28, "highest_NQR_line_MHz": 3.67}}}, "ground_state": {"method": "r²SCAN", "program": "dft", "energy_above_hull_meV_per_atom": 34, "magnetic_order": "none"}, "notes_on_the_results": {"notes": ["By Löwdin's projections, Ga's p orbital along the axis of Vzz holds 0.95 electrons, and the two across it 0.98 each on average. These counts move charge from anions to cations, so they compare only between sites with like neighbours, and to about 0.03 electron. In our tests an imbalance of under 0.2 electron followed the gradient poorly.", "At La1, La2, Zn1 and Zn2, a coarser mesh of k-points may change the gradient by up to a quarter, or by 0.04 × 10²¹ V/m² where it is small."]}, "run_times": {"this_property": ["r²SCAN single point with electric field gradients, 2 runs (10 atoms): 36 s (960 k-points) and 90 s (1,920 k-points) on 16 vCPUs.", "r²SCAN single point (10 atoms, 450 k-points): 21 s on 16 vCPUs (AMD EPYC).", "Together these used 39 vCPU-minutes."]}}